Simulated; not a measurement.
{"material": "Hf0.5Zr0.5O2, as a (001) film at 0% biaxial strain", "series": ["Fluorite oxides, in a cell of 32 formula units, as a (001) film at 0% strain: the host changes", "Hf0.5Zr0.5O2, in a cell of 32 formula units, as a film at 0% strain: the film's plane changes", "Hf0.5Zr0.5O2, in a cell of 32 formula units, as a (001) film: the strain changes"], "method": "Plane-wave PAW DFT in our DFT code, with static nuclei, in a neutral periodic cell of 32 formula units, Hf16Zr16O64. Structures were searched with the learned potential PET-MAD, which also proposed the steps, and relaxed on r²SCAN+rVV10's forces at the k-point (¼, ¼, ¼). Values in r²SCAN, PBEsol and LDA are each relaxed again in that functional, on its own lattice, and HSE06's are single points on the r²SCAN+rVV10 structures. Energies, gaps and charges are taken on four k-points that include Γ, after a search for lower electronic states, which also tries spin in the main method, and in the others if the gap is narrow. A gap is between the last filled and the first empty level there, a defect's included. The smooth cutoff is centred at 570 eV, or 510 eV in HSE06. The film is a bulk cell with no surfaces, whose plane is held at this strain from the same composition's stress-free polar phase (positive is tensile). It can stretch and shear out of that plane. The polar phase's long axis is a, its polar and spacer layers alternate along b, and its polar axis is c. Space groups are those of the pure oxides. The starting state was tested for a plateau by relaxing its atoms further, towards 0.001 eV/Å, and then its cell if they moved, and any fall of over 0.5 meV per formula unit was kept. The reversed states and any minimum on a route weren't tested so. The cations are in one fixed quasi-random arrangement. Coordinations are Hoppe's effective ones, with their weighted bond lengths. Uniform reversal is a climbing elastic band on which the rows of anions along c are held in step, as is the ions' net shift along a and b. The atoms are otherwise free. A barrier is its top over the starting state. That top wasn't tested for a second unstable direction, so a lower way may lie beside it. The polarisation is half the charge that a reversal moves along c, by Berry phases. Those phases, and the images' and the reversed state's energies, are at (¼, ¼, ¼). The steepest slope is the field along c at which the band's own path would run downhill throughout. Nothing is relaxed in a field, so it only estimates the intrinsic coercive field. Real films switch by nuclei and moving walls, at lower fields. The free path holds no atoms, and its barrier depends on the cell's size. It was searched with PET-MAD, on which its way between the saddles rests. The other methods have only the saddle that is highest in the main one.", "known_errors": ["The checks against measurements give mean differences, for r²SCAN+rVV10 unless another method is named. Our marks were set beforehand. A value's is in brackets, and changes between compositions or stresses have to be within 50% of their size, with 80% going the right way.", "The polarisation by the tetragonal route, against spontaneous ones inferred from Y-doped HfO2 films: 12% off on 3 values (mark 20%). This met our marks.", "That polarisation, against √3 times the remanent one of (111) HfO2 films with Ce, Y or Zr: 2.1 times as large on 5 values (mark 20%); the changes are 46% off; 2 of 2 go the right way. This missed our marks. A remanent value counts only the part of a film that is polar and switches.", "The steepest slope of a uniform reversal's energy against its polarisation, on the route where it's least, against the coercive fields along c of (111) HfO2 films with Ce, Y or Zr: 7.7 times as large on 5 values (mark 50%). This missed our marks. Films switch by nuclei and moving walls.", "Barriers have no measured values. Other dopants weren't checked, nor the effects of vacancies or strain.", "VASP's r²SCAN+rVV10 differs by 4% on 22 barriers (of 74 meV per formula unit on average).", "In undoped crystals, on 24 barriers (of 106 meV per formula unit on average), the differences from the RPA are 5% for r²SCAN+rVV10, 7% for r²SCAN, 5% for PBEsol, 9% for LDA and 12% for HSE06.", "The free path is searched twice, the second time harder, and the lower sound one is kept. ", "Our DFT code warns that the Berry phases' mesh is coarse, but 2×2×4 k-points changed 15 polarisations by 0.3% at most.", "Another quasi-random arrangement of the dopants changed 48 uniform barriers by 11% on average, and 37 meV per formula unit at most."], "starting_state": {"r²SCAN+rVV10": {"a_b_c_A": [5.25, 5.04, 5.063], "volume_per_cation_site_A3": 33.49, "by_element": {"Hf": {"coordination": 6.8, "bond_A": 2.133, "bader_charge_e": 2.73}, "Zr": {"coordination": 6.8, "bond_A": 2.145, "bader_charge_e": 2.69}, "O": {"coordination": 3.4, "bond_A": 2.138, "bader_charge_e": -1.36}}, "mean_anion_shifts_from_fluorite_A": {"tetragonal_along_a": 0.354, "polar_along_c": 0.287, "antipolar_along_c": 0.284}, "mean_stress_in_the_plane_GPa": 0.0}, "gap_eV": {"r²SCAN+rVV10": 4.58, "HSE06": 5.72}}, "uniform_reversal": {"by the tetragonal structure": {"motion": "The threefold oxygens go back through their fluorite sites, and the same layers end polar.", "barrier_meV_per_formula_unit": {"r²SCAN+rVV10": 64.5, "r²SCAN": 63.1, "PBEsol": 61.8, "LDA": 60.5, "HSE06": 61.9}, "polarisation_uC_per_cm2": {"r²SCAN+rVV10": 53.8, "r²SCAN": 52.0, "PBEsol": 54.5, "LDA": 56.6}, "steepest_slope_as_a_field_there_and_back_MV_per_cm": {"r²SCAN+rVV10": [14.7, 14.7], "r²SCAN": [14.2, 14.1], "PBEsol": [14.1, 14.0], "LDA": [14.6, 14.6]}, "reversed_state's_energy_meV_per_formula_unit": {"r²SCAN+rVV10": -0.1, "r²SCAN": -0.1, "PBEsol": -0.1, "LDA": -0.1}, "r²SCAN+rVV10": {"tetragonal_minimum": "yes", "anions'_mean_travel_against_the_cations_A": 0.574, "effective_charge_of_an_anion_over_that_travel_e": -1.96, "images": {"charge_switched_uC_per_cm2": [0.0, 7.1, 14.4, 23.2, 35.0, 41.9, 54.0, 65.5, 72.6, 84.3, 93.3, 100.6, 107.6], "energy_meV_per_formula_unit": [0.0, 8.7, 29.5, 53.6, 64.5, 62.2, 58.8, 62.0, 64.4, 53.8, 29.7, 8.7, -0.1], "largest_force_left_eV_per_A": 0.04}}, "top": {"r²SCAN+rVV10": {"a_b_c_A": [5.25, 5.04, 5.076], "angles_deg": [90.0, 90.3, 90.0], "volume_per_cation_site_A3": 33.58, "by_element": {"Hf": {"coordination": 6.3, "bond_A": 2.122, "bader_charge_e": 2.73}, "Zr": {"coordination": 6.3, "bond_A": 2.137, "bader_charge_e": 2.69}, "O": {"coordination": 3.2, "bond_A": 2.129, "bader_charge_e": -1.36}}, "mean_anion_shifts_from_fluorite_A": {"tetragonal_along_a": 0.3, "polar_along_c": 0.093, "antipolar_along_c": 0.066}, "mean_stress_in_the_plane_GPa": -0.2}, "gap_eV": {"r²SCAN+rVV10": 4.93, "HSE06": 6.08}}}, "with the layers changing roles": {"motion": "The spacer layers turn polar as the polar ones turn into spacers. Halfway is the Pbcn structure, or the tetragonal one where the antipolar shift vanishes.", "barrier_meV_per_formula_unit": {"r²SCAN+rVV10": 64.4, "r²SCAN": 63.1, "PBEsol": 61.7, "LDA": 60.5, "HSE06": 61.8}, "polarisation_uC_per_cm2": {"r²SCAN+rVV10": 53.8, "r²SCAN": 52.0, "PBEsol": 54.5, "LDA": 56.6}, "steepest_slope_as_a_field_there_and_back_MV_per_cm": {"r²SCAN+rVV10": [14.8, 14.8], "r²SCAN": [14.1, 14.0], "PBEsol": [14.6, 14.4], "LDA": [14.7, 14.7]}, "reversed_state's_energy_meV_per_formula_unit": {"r²SCAN+rVV10": -0.1, "r²SCAN": -0.1, "PBEsol": 0.0, "LDA": -0.1}, "antipolar_shift_near_halfway_A": {"r²SCAN+rVV10": 0.0, "r²SCAN": 0.01, "PBEsol": 0.0, "LDA": 0.0}, "r²SCAN+rVV10": {"anions'_mean_travel_against_the_cations_A": 0.574, "effective_charge_of_an_anion_over_that_travel_e": -1.96, "images": {"charge_switched_uC_per_cm2": [0.0, 9.1, 20.3, 35.2, 41.6, 49.6, 53.8, 59.8, 66.0, 72.4, 86.6, 98.0, 107.6], "energy_meV_per_formula_unit": [0.0, 13.6, 46.7, 64.4, 62.4, 59.4, 58.9, 59.7, 62.3, 64.4, 48.7, 15.4, -0.1], "largest_force_left_eV_per_A": 0.03}}, "top": {"r²SCAN+rVV10": {"a_b_c_A": [5.25, 5.04, 5.076], "angles_deg": [89.9, 90.3, 90.0], "volume_per_cation_site_A3": 33.58, "by_element": {"Hf": {"coordination": 6.3, "bond_A": 2.122, "bader_charge_e": 2.73}, "Zr": {"coordination": 6.3, "bond_A": 2.137, "bader_charge_e": 2.69}, "O": {"coordination": 3.2, "bond_A": 2.129, "bader_charge_e": -1.36}}, "mean_anion_shifts_from_fluorite_A": {"tetragonal_along_a": 0.3, "polar_along_c": 0.092, "antipolar_along_c": 0.065}, "mean_stress_in_the_plane_GPa": -0.2}, "gap_eV": {"r²SCAN+rVV10": 4.93, "HSE06": 6.08}}}, "across the cation planes": {"motion": "The threefold oxygens go on through a plane of cations, by the Pbcm structure. That moves charge the opposite way to the other two routes.", "barrier_meV_per_formula_unit": {"r²SCAN+rVV10": 150.5, "r²SCAN": 164.5, "PBEsol": 154.6, "LDA": 150.6, "HSE06": 183.8}, "polarisation_uC_per_cm2": {"r²SCAN+rVV10": 67.3, "r²SCAN": 68.5, "PBEsol": 66.9, "LDA": 66.8}, "steepest_slope_as_a_field_there_and_back_MV_per_cm": {"r²SCAN+rVV10": [15.8, 15.8], "r²SCAN": [16.7, 16.7], "PBEsol": [16.4, 16.4], "LDA": [16.5, 16.5]}, "reversed_state's_energy_meV_per_formula_unit": {"r²SCAN+rVV10": 0.0, "r²SCAN": 0.0, "PBEsol": -0.1, "LDA": -0.1}, "r²SCAN+rVV10": {"anions'_mean_travel_against_the_cations_A": 0.691, "effective_charge_of_an_anion_over_that_travel_e": -2.03, "images": {"charge_switched_uC_per_cm2": [0.0, 8.1, 18.9, 33.0, 49.6, 67.3, 85.0, 101.6, 115.6, 126.5, 134.6], "energy_meV_per_formula_unit": [0.0, 9.3, 38.7, 85.0, 131.1, 150.4, 130.9, 84.7, 38.5, 9.1, 0.0], "largest_force_left_eV_per_A": 0.04}}, "top": {"r²SCAN+rVV10": {"a_b_c_A": [5.25, 5.04, 4.935], "volume_per_cation_site_A3": 32.65, "by_element": {"Hf": {"coordination": 6.1, "bond_A": 2.114, "bader_charge_e": 2.72}, "Zr": {"coordination": 6.2, "bond_A": 2.129, "bader_charge_e": 2.68}, "O": {"coordination": 3.1, "bond_A": 2.107, "bader_charge_e": -1.35}}, "mean_anion_shifts_from_fluorite_A": {"tetragonal_along_a": 0.371, "polar_along_c": 0.617, "antipolar_along_c": 0.617}, "mean_stress_in_the_plane_GPa": 0.3}, "gap_eV": {"r²SCAN+rVV10": 4.7, "HSE06": 5.73}}}}, "easiest_uniform_route": {"r²SCAN+rVV10": "with the layers changing roles or by the tetragonal structure (within 2 meV)", "r²SCAN": "by the tetragonal structure or with the layers changing roles (within 2 meV)", "PBEsol": "with the layers changing roles or by the tetragonal structure (within 2 meV)", "LDA": "by the tetragonal structure or with the layers changing roles (within 2 meV)", "HSE06": "with the layers changing roles or by the tetragonal structure (within 2 meV)"}, "lowest_free_path_found": {"search": "PET-MAD relaxed 14 paths, towards 3 reversed states. The one that was kept, by its r²SCAN+rVV10 top, began as the route across the cation planes, taken by single rows of oxygen. It has 8 high summits in PET-MAD, of which r²SCAN+rVV10 refined 2.", "barrier_meV_per_formula_unit": {"r²SCAN+rVV10": 35.5, "r²SCAN": 36.3, "PBEsol": 32.4, "LDA": 34.7, "HSE06": 38.9}, "PET-MAD": {"deepest_well_on_the_way_under_both_polar_states_meV_per_formula_unit": 15}, "r²SCAN+rVV10": {"barrier_eV_per_cell": 1.14, "barrier_over_the_lowest_uniform_one": 0.55, "rows_of_oxygen_at_the_top": {"under a fifth of the way": 0, "on their way": 4, "over four fifths of the way": 4}}, "top": {"r²SCAN+rVV10": {"a_b_c_A": [5.25, 5.04, 5.072], "angles_deg": [87.4, 89.9, 90.0], "volume_per_cation_site_A3": 33.52, "by_element": {"Hf": {"coordination": 6.7, "bond_A": 2.132, "bader_charge_e": 2.73}, "Zr": {"coordination": 6.7, "bond_A": 2.142, "bader_charge_e": 2.69}, "O": {"coordination": 3.4, "bond_A": 2.134, "bader_charge_e": -1.35}}, "mean_anion_shifts_from_fluorite_A": {"tetragonal_along_a": 0.3, "polar_along_c": 0.855, "antipolar_along_c": 0.855}, "mean_stress_in_the_plane_GPa": 0.6}, "gap_eV": {"r²SCAN+rVV10": 4.67, "HSE06": 5.8}}}, "changes": {"from": "Hf0.5Zr0.5O2, stress-free", "the barrier to uniform reversal by the tetragonal structure, in meV per formula unit": {"r²SCAN+rVV10": 2.3, "r²SCAN": 2.0, "PBEsol": 2.6, "LDA": 3.6, "HSE06": 2.5, "methods_agree_on_the_sign": "too close to tell"}, "the barrier to uniform reversal with the layers changing roles, in meV per formula unit": "Not compared, as the two cases' bands pass by different structures halfway.", "the barrier to uniform reversal across the cation planes, in meV per formula unit": {"r²SCAN+rVV10": 2.3, "r²SCAN": 2.7, "PBEsol": 2.2, "LDA": 2.3, "HSE06": 2.3, "methods_agree_on_the_sign": "yes"}, "the barrier on the lowest free path found, in meV per formula unit": {"r²SCAN+rVV10": -21.3, "r²SCAN": -25.1, "PBEsol": -23.9, "LDA": -21.2, "methods_agree_on_the_sign": "yes"}, "the polarisation that reverses by the tetragonal structure, in μC/cm²": {"r²SCAN+rVV10": 0.0, "r²SCAN": 0.0, "PBEsol": 0.0, "LDA": -0.1, "methods_agree_on_the_sign": "too close to tell"}, "the polarisation that reverses across the cation planes, in μC/cm²": {"r²SCAN+rVV10": 0.0, "r²SCAN": 0.0, "PBEsol": -0.1, "LDA": 0.1, "methods_agree_on_the_sign": "too close to tell"}}, "r²SCAN+rVV10_structure_at_the_top_with_the_layers_changing_roles": {"cell_A": [[10.501, 0.0, 0.0], [0.0, 10.08, 0.0], [-0.058, 0.012, 10.151]], "fractional_positions": {"Hf": "0.0050 0.0021 0.0127; 0.0055 0.0031 0.5122; 0.9942 0.2477 0.7612; 0.0062 0.5043 0.5121; 0.9945 0.7488 0.2630; 0.2554 0.2476 0.5126; 0.2560 0.7475 0.5125; 0.4951 0.2498 0.2629; 0.4939 0.2501 0.7635; 0.5054 0.5029 0.0125; 0.5053 0.5036 0.5121; 0.4954 0.7483 0.2619; 0.7442 0.0020 0.7621; 0.7558 0.2465 0.0113; 0.7538 0.2474 0.5121; 0.7555 0.7476 0.0118", "Zr": "0.9946 0.2489 0.2643; 0.0033 0.5009 0.0130; 0.9952 0.7491 0.7632; 0.2464 0.0002 0.2641; 0.2451 0.0021 0.7634; 0.2531 0.2481 0.0138; 0.2466 0.5007 0.2642; 0.2451 0.5012 0.7638; 0.2530 0.7476 0.0139; 0.5053 0.0034 0.0129; 0.5043 0.0033 0.5126; 0.4951 0.7494 0.7641; 0.7461 0.0013 0.2629; 0.7455 0.5017 0.2631; 0.7453 0.4998 0.7631; 0.7545 0.7481 0.5133", "O": "0.1489 0.1277 0.1398; 0.1020 0.1316 0.3915; 0.1486 0.1333 0.6404; 0.0993 0.1303 0.8899; 0.0929 0.3821 0.1526; 0.1568 0.3852 0.4052; 0.0883 0.3864 0.6542; 0.1564 0.3836 0.9028; 0.1487 0.6294 0.1415; 0.1020 0.6328 0.3906; 0.1498 0.6319 0.6392; 0.1008 0.6298 0.8907; 0.0918 0.8823 0.1521; 0.1579 0.8852 0.4051; 0.0904 0.8865 0.6532; 0.1560 0.8844 0.9029; 0.4000 0.1188 0.1419; 0.3516 0.1207 0.3907; 0.3989 0.1208 0.6405; 0.3511 0.1222 0.8901; 0.3423 0.3638 0.1542; 0.4072 0.3667 0.4031; 0.3397 0.3645 0.6533; 0.4071 0.3687 0.9019; 0.4002 0.6177 0.1408; 0.3524 0.6202 0.3906; 0.3996 0.6196 0.6393; 0.3515 0.6209 0.8908; 0.3426 0.8632 0.1547; 0.4078 0.8654 0.4025; 0.3410 0.8661 0.6522; 0.4060 0.8684 0.9025; 0.6498 0.1333 0.1405; 0.6014 0.1331 0.3906; 0.6492 0.1320 0.6405; 0.6015 0.1315 0.8892; 0.5904 0.3865 0.1540; 0.6570 0.3853 0.4041; 0.5890 0.3850 0.6528; 0.6565 0.3835 0.9041; 0.6493 0.6331 0.1408; 0.6010 0.6316 0.3902; 0.6488 0.6302 0.6403; 0.6015 0.6310 0.8918; 0.5915 0.8855 0.1540; 0.6577 0.8855 0.4036; 0.5919 0.8858 0.6538; 0.6579 0.8840 0.9025; 0.8996 0.1191 0.1396; 0.8518 0.1210 0.3910; 0.8989 0.1167 0.6405; 0.8506 0.1170 0.8905; 0.8415 0.3661 0.1509; 0.9064 0.3680 0.4034; 0.8392 0.3610 0.6546; 0.9067 0.3633 0.9022; 0.8993 0.6199 0.1408; 0.8528 0.6212 0.3903; 0.8996 0.6170 0.6407; 0.8505 0.6182 0.8914; 0.8416 0.8646 0.1529; 0.9083 0.8683 0.4014; 0.8408 0.8647 0.6545; 0.9075 0.8641 0.9052"}}, "run_times": ["tighter r²SCAN+rVV10 relaxations of the phases in our DFT code, 7 runs (96 atoms): 69 to 124 s each on 8 vCPUs (AMD EPYC, Intel Xeon).", "one route's r²SCAN+rVV10 relaxations and elastic bands in our DFT code, with starts and steps from PET-MAD, 3 runs (96 atoms): 614 to 1,180 s each on 4 vCPUs (AMD EPYC).", "a search for paths with PET-MAD, and its r²SCAN+rVV10 saddles in our DFT code (96 atoms): 1,128 s on 8 vCPUs (AMD EPYC).", "a search for paths with PET-MAD, and its r²SCAN+rVV10 saddles in our DFT code (96 atoms): 1,478 s on 16 vCPUs (AMD EPYC).", "r²SCAN+rVV10 single points in our DFT code, with a search for lower electronic states and Bader charges (96 atoms): 805 s on 16 vCPUs (AMD EPYC).", "the phases, bands and saddle relaxed again in r²SCAN, in our DFT code, with steps from PET-MAD (96 atoms): 1,539 s on 8 vCPUs (AMD EPYC).", "tighter r²SCAN relaxations of the phases in our DFT code (96 atoms): 564 s on 8 vCPUs (AMD EPYC).", "r²SCAN single points in our DFT code, with a search for lower electronic states (96 atoms): 345 s on 16 vCPUs (AMD EPYC).", "the phases, bands and saddle relaxed again in PBEsol, in our DFT code, with steps from PET-MAD (96 atoms): 942 s on 8 vCPUs (AMD EPYC).", "tighter PBEsol relaxations of the phases in our DFT code (96 atoms): 456 s on 8 vCPUs (Intel Xeon).", "PBEsol single points in our DFT code, with a search for lower electronic states (96 atoms): 86 s on 16 vCPUs (AMD EPYC).", "the phases, bands and saddle relaxed again in LDA, in our DFT code, with steps from PET-MAD (96 atoms): 1,226 s on 8 vCPUs (AMD EPYC).", "tighter LDA relaxations of the phases in our DFT code (96 atoms): 234 s on 8 vCPUs (AMD EPYC).", "LDA single points in our DFT code, with a search for lower electronic states (96 atoms): 77 s on 16 vCPUs (AMD EPYC).", "HSE06 single points in our DFT code, with a search for lower electronic states (96 atoms): 79 s on one H100.", "r²SCAN+rVV10 single points in our DFT code, with a search for lower electronic states and Berry phases (96 atoms): 821 s on 16 vCPUs (AMD EPYC).", "r²SCAN single points in our DFT code, with a search for lower electronic states and Berry phases (96 atoms): 932 s on 16 vCPUs (AMD EPYC).", "PBEsol single points in our DFT code, with a search for lower electronic states and Berry phases (96 atoms): 223 s on 16 vCPUs (AMD EPYC).", "LDA single points in our DFT code, with a search for lower electronic states and Berry phases (96 atoms): 240 s on 16 vCPUs (AMD EPYC)."]}